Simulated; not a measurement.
{"formula": "ZnO", "space_group": "P6_3mc", "property": "the optical frequencies, with the atoms that move in each", "method": {"name": "lattice dynamics at Γ, starting from the crystal as relaxed in MS2", "program": "VASP 6.6.1", "run_in": "MS2", "as_run": ["VASP calculated the vibrations at Γ from displacements in MS2, for the relaxed crystal."], "in_general": "The harmonic frequencies at the zone centre of the primitive cell are calculated in the ground state's own method and magnetic order, for a metal or an insulator. They leave out the longitudinal shift, anharmonicity and the rest of the zone, so they can't show that a crystal is stable. Against 15 or more crystals' measurements, r²SCAN's and HSE06's highest frequency was typically 2 or 3% off, more if soft. Our DFT code gives the force constants, or VASP the forces on displaced atoms, from which our own scripts take them. The scripts impose the crystal's symmetry and the acoustic sum rule, and find the modes."}, "notes": ["VASP calculated the vibrations at Γ from displacements in MS2, for the relaxed crystal."], "structure": {"cell": {"a": 3.231, "c": 5.211}, "sites": [["Zn", "2b", "1/3", "2/3", 0], ["O", "2b", "1/3", "2/3", 0.3793]], "relaxed_in": "MS2", "starting_structure": "a measured one from the Crystallography Open Database"}, "values": {"lowest_optical_vibration_at_Γ_in_cm⁻¹": 87, "highest_vibration_at_Γ_without_the_longitudinal_shift_in_cm⁻¹": 546}, "notes_on_the_results": {"notes": ["Optical vibrations at Γ in cm⁻¹, each with the element that has the largest share of its kinetic energy: 87 (×2, 86% Zn), 253 (98% Zn), 379 (80% O), 393 (×2, 80% O), 426 (×2, 86% O), 546 (98% O). In a polar crystal these are the transverse frequencies.", "Each element's frequency in cm⁻¹, if one of its atoms moved in every primitive cell, all in step, with the other atoms held, as a root mean square over sites and directions: Zn 193 and O 402. That leaves out the forces between an atom and its own copies, the nearest 3.2 Å away, so an atom that moved alone could be far faster. The root mean square of all the frequencies at Γ, with the three acoustic ones as zero, is 315 cm⁻¹."]}, "run_times": {"this_calculation": ["VASP, MS2 forces in one displaced cell for Γ phonons, 4 runs (4 atoms, 1,008 k-points): 67 to 72 s each on 16 vCPUs (AMD EPYC), summing to 4.7 min."]}}